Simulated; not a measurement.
{"formula": "Ca3Cu4", "space_group": "Cmcm", "property": "orbital make-up of the electronic states", "method": {"name": "r²SCAN, with Löwdin's projections of the states", "program": "our DFT code", "known_error": "In our tests on 61 crystals, our DFT code and VASP agreed within 0.05 eV on a centre and 1 point on a share nine times in ten, but another choice of orbitals often changes a share by 10 to 60% of itself, and typically moves a centre by 0.1 eV, or by 0.3 for an early metal's d and 0.7 for a metal's p."}, "notes": ["Our DFT code projects the states on free atoms' orbitals, made orthogonal by Löwdin's method, and our own script averages over energy, so counts and shares are approximate.", "A shell's centre is the mean energy of the middle 80% of its filled states, over all its element's atoms, and its marks are the means around their 10% and 90% points. Its count includes its share of the bonds, so a formally empty shell has one too.", "Energies are from the Fermi level, and states are counted down to −12 eV. A shell may have gaps between its marks, so its centre is a mean and needn't be a level. Weight in a distant band can pull a mark far out, and the centre too.", "Densities of states are of both spins, and are converged to about 5%, except beside narrow peaks and in dips. Those at the Fermi level are averaged over about 0.1 eV, so beside a steep edge they take in its tail.", "The empty d shell of Ca is projected on for the shares, and not for the counts.", "The d shell of Ca is wide enough to take in part of the neighbours' states, so its weight at the Fermi level can be too high."], "caution": "Some of these results are doubtful; see the notes after them.", "values": {"filled_shells": {"Cu 3d": {"electrons_per_atom": 9.8, "centre_eV": -3.04, "lower_mark_eV": -3.8, "upper_mark_eV": -2.2}}, "states_at_the_fermi_level_per_eV_per_atom": 0.54, "mean_states_per_eV_per_atom_in_ranges_from_the_fermi_level": {"−1.5 to 0 eV": 0.4, "−0.3 to 0 eV": 0.47, "0 to 0.3 eV": 0.55, "0 to 1.5 eV": 0.7}, "shares_at_the_fermi_level_percent": {"Ca 3d": 39, "Cu 3d": 9, "the rest": 52}, "states_at_the_fermi_level_per_eV_per_atom_of_its_element": {"Ca 3d": 0.49, "Cu 3d": 0.081}}, "structure": {"cell": {"a": 4.245, "b": 10.45, "c": 13.197}, "sites": [["Ca", "4c", 0, 0.0146, 0.25], ["Ca", "8f", 0, 0.2729, 0.6039], ["Cu", "4a", 0, 0, 0], ["Cu", "4c", 0, 0.3227, 0.25], ["Cu", "8f", 0, 0.4402, 0.0836]], "relaxed_in": "r²SCAN", "starting_structure": "a calculated one from the Alexandria database"}, "ground_state": {"method": "r²SCAN", "program": "our DFT code", "energy_above_hull_meV_per_atom": 9, "magnetic_order": "none"}, "notes_on_the_results": {"notes": ["Within 1.5 eV of the Fermi level the density of states, per eV and atom and averaged over about 0.1 eV, is highest (0.95) at +1.20 eV. Within 1.5 eV of the Fermi level it is lowest (0.32) at the lower end of that range.", "The rest of the states lies in shells that aren't named, such as most elements' outer s, or in no orbital, as between the atoms. At the Fermi level it is so large that the named shells are a poor description. Most metals' empty p shells aren't projected on, so their neighbours' counts and shares take in part of that weight."]}, "run_times": {"this_property": ["Our DFT code, r²SCAN single point with density of states, 2 runs (14 atoms, 243 k-points, 1,445-point k-mesh for the density of states): 55 to 59 s each on 16 vCPUs (AMD EPYC).", "Of these, the runs added for the analysis of the shells (methods run: r²SCAN) used 15 vCPU-minutes.", "Of these, the runs added for the analysis of the Fermi level (methods run: r²SCAN) used 16 vCPU-minutes.", "A calculation may also rest on runs that weren't added for it."]}}